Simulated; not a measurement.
{"formula": "Mo2Zn2Al7", "space_group": "C2/m", "property": "electric field gradients and quadrupole couplings", "method": {"name": "r²SCAN", "program": "dft", "known_error": "In our tests on 74 crystals, 83 quadrupole couplings of various elements lay typically 10% from the measured ones, and within 25% four times in five, though small ones can be far off."}, "notes": ["The gradients are for atoms at rest. Vzz is the tensor's principal value of largest size. A coupling is the size of eQVzz/h, for the isotope's tabulated quadrupole moment Q (Stone, IAEA, INDC(NDS)-0833, 2021). A site's number counts its element's sites in the structure's order."], "caution": "Some of these results are doubtful; see the notes after them.", "values": {"sites": {"Mo": {"Vzz_1e21_V_per_m2": 5.26, "asymmetry": 0.52, "isotope": "95Mo", "quadrupole_coupling_size_MHz": 2.8, "highest_NQR_line_MHz": 0.801}, "Zn": {"Vzz_1e21_V_per_m2": 8.81, "asymmetry": 0.1, "isotope": "67Zn", "quadrupole_coupling_size_MHz": 26.0, "highest_NQR_line_MHz": 7.78}, "Al1": {"Vzz_1e21_V_per_m2": -5.34, "asymmetry": 0.31, "Vzz_axis": "towards a neighbouring Mo", "isotope": "27Al", "quadrupole_coupling_size_MHz": 18.9, "highest_NQR_line_MHz": 5.58}, "Al2": {"Vzz_1e21_V_per_m2": -1.55, "asymmetry": 0.64, "Vzz_axis": "towards a neighbouring Mo", "isotope": "27Al", "quadrupole_coupling_size_MHz": 5.48, "highest_NQR_line_MHz": 1.54}, "Al3": {"Vzz_1e21_V_per_m2": 3.39, "asymmetry": 0.75, "Vzz_axis": "at 67° to its shortest bond (to Zn)", "isotope": "27Al", "quadrupole_coupling_size_MHz": 12.0, "highest_NQR_line_MHz": 3.31}}}, "structure": {"cell": {"a": 6.688, "b": 8.314, "c": 6.601, "beta": 110.25}, "sites": [["Mo", "4i", 0.3992, 0, 0.7005], ["Zn", "4g", 0, 0.2718, 0], ["Al", "2c", 0, 0, 0.5], ["Al", "4i", 0.1951, 0, 0.9762], ["Al", "8j", 0.1997, 0.3055, 0.6588]], "relaxed_in": "r²SCAN", "starting_structure": "a calculated one from the Alexandria database"}, "ground_state": {"method": "r²SCAN", "program": "dft", "energy_above_hull_meV_per_atom": 79, "magnetic_order": "none"}, "notes_on_the_results": {"notes": ["By Löwdin's projections, Al1's p orbital along the axis of Vzz holds 0.82 electrons, and the two across it 0.60 each on average; Al2's p orbital along the axis of Vzz holds 0.83 electrons, and the two across it 0.80 each on average; Al3's p orbital along the axis of Vzz holds 0.62 electrons, and the two across it 0.82 each on average. These counts move charge from anions to cations, so they compare only between sites with like neighbours, and to about 0.03 electron. In our tests such counts followed large changes of a gradient, but not always those of about 10%.", "At Mo and Zn, a coarser mesh of k-points may change the gradient by up to a quarter, or by 0.04 × 10²¹ V/m² where it is small."]}, "run_times": {"this_property": ["r²SCAN single point with electric field gradients, 2 runs (11 atoms): 10 s (567 k-points) and 16 s (1,152 k-points) on 16 vCPUs (AMD EPYC).", "r²SCAN single point (11 atoms, 567 k-points): 13 s on 16 vCPUs (AMD EPYC).", "Together these used 10 vCPU-minutes."]}}